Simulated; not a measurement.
{"formula": "CdSnAsP", "space_group": "I2_12_12_1", "property": "electronic permittivity and Born charges", "method": {"name": "HSE06 perturbation theory, with the ions held, on the structure from r²SCAN+rVV10", "program": "dft", "known_error": "In our tests of HSE06 on 19 crystals without moments, the electronic permittivity was typically 2% from the measured one, and at worst 35% too low."}, "notes": ["The structure's stability wasn't tested in HSE06.", "The values leave out spin–orbit coupling."], "caution": "Some of these results are doubtful; see the notes after them.", "values": {"electronic_permittivity": null, "refractive_index": null, "principal_refractive_indices": null, "birefringence": null, "reflectance_below_the_gap": null, "electronic_polarisability_Å3_per_formula_unit": null, "electronic_permittivity_tensor": null, "born_charges_e": null}, "structure": {"cell": {"a": 5.97, "b": 6.038, "c": 11.778}, "sites": [["Cd", "4c", 0, 0.25, 0.1158], ["Sn", "4c", 0, 0.25, 0.6238], ["As", "4a", 0.2478, 0, 0.25], ["P", "4b", 0.25, 0.5122, 0]], "relaxed_in": "r²SCAN+rVV10", "starting_structure": "a calculated one, made by putting other elements into a structure from the Materials Project or the Crystallography Open Database and relaxing it with the learned potential PET-OMat"}, "ground_state": {"method": "r²SCAN+rVV10", "program": "dft", "energy_above_hull_meV_per_atom": 4, "magnetic_order": "none"}, "notes_on_the_results": {"notes": ["The numbers that follow are only as calculated, and are too unsure to count as results. The response to a field didn't converge with the k-points of our usual mesh, and no finer one was run.", "Electronic permittivity ε∞, with the ions held: 9.97 along a, 9.98 along b and 10.33 along c, with a mean of 10.09. Well below the gap and above the vibrations, the mean gives a refractive index of 3.177, and the birefringence is 0.057.", "Born charges in e, as means over directions: Cd +2.15, Sn +2.51, As −2.11, P −2.54.", "Where the gap without exact exchange is narrow or closed, as it is here, HSE06's electronic permittivity can be far off.", "The remaining notes are on the crystal's structure and ground state.", "In r²SCAN+rVV10, a gap as narrow as this crystal's is often half the real one, or less."]}, "run_times": {"this_property": ["HSE06 single point (8 atoms, 36 k-points): 51 s on 16 vCPUs (AMD EPYC).", "HSE06 DFPT permittivity and Born charges with their ground state (8 atoms, 36 k-points): 15 min on 16 vCPUs (AMD EPYC).", "Together these used 4.2 vCPU-hours."]}}